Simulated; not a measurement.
{"formula": "Ca2IrGa12", "space_group": "P4/mmm", "property": "relaxed structure and formation energy", "method": {"name": "r²SCAN", "program": "dft", "known_error": "On alloys and other crystals with few anions or none in our tests, it missed measured formation enthalpies by 0.05 eV per atom and volumes by 1.5% on average. Its competing phases and elements may have used any of our builds. Put on one zero, their energies agreed within 0.13 meV per atom in nine of ten, but about one magnetic run in fifty ended in another state."}, "notes": ["The values with spin–orbit coupling rest on a further run, with no atom moved. All the others leave it out.", "The hull is built from a list of measured and predicted phases of these elements, in the same method. Most of those were relaxed by a learned potential and then loosely by DFT, which in a few left the potential's cell as it was.", "In our tests the cohesive energies of 22 transition metals missed by 0.4 eV per atom on average, and a compound carries its elements' errors in proportion.", "The states at the Fermi level are averaged over about 0.1 eV.", "A label such as Ga1 counts that element's sites, in the structure's order.", "The formation energy is relative to fcc Ca, fcc Ir and α-Ga.", "Our list of phases has no other structure of this formula, so none was compared."], "structure": {"cell": {"a": 4.218, "c": 16.186}, "sites": [["Ca", "2g", 0, 0, 0.2478], ["Ir", "1a", 0, 0, 0], ["Ga", "2h", 0.5, 0.5, 0.1847], ["Ga", "2h", 0.5, 0.5, 0.3355], ["Ga", "4i", 0, 0.5, 0.0872], ["Ga", "4i", 0, 0.5, 0.4238]], "relaxed_in": "r²SCAN", "before_relaxation": {"source": "a calculated one from the Alexandria database", "space_group": "P4/nbm", "origin_choice": 2, "cell": {"a": 6.043, "c": 16.159}, "sites": [["Ca", "4h", 0.75, 0.25, 0.2484], ["Ir", "2c", 0.75, 0.25, 0], ["Ga", "4g", 0.25, 0.25, 0.1891], ["Ga", "4g", 0.25, 0.25, 0.3426], ["Ga", "8m", 0.0001, 0.9999, 0.0878], ["Ga", "8m", 0.0701, 0.9299, 0.5703]]}}, "values": {"formation_energy_eV_per_atom": -0.377, "energy_above_hull_meV_per_atom": 17, "cohesive_energy_eV_per_atom": 3.4, "band_gap_eV": 0.0, "states_at_fermi_level_per_eV_per_atom": 0.29, "unenhanced_sommerfeld_coefficient_mJ_per_K2_per_mol_of_atoms": 0.67, "density_g_per_cm3": 6.39, "volume_Å3_per_atom": 19.2, "magnetic_order": "none", "formation_energy_with_spin_orbit_eV_per_atom": -0.375, "band_gap_with_spin_orbit_eV": 0.0, "states_at_fermi_level_with_spin_orbit_per_eV_per_atom": 0.29, "dimensions_of_bonding": 3, "is_polar": false, "nearest_neighbours_Å": {"Ga–Ga": 2.44, "Ir–Ga": 2.54, "Ca–Ga": 3.15}, "neighbours": {"Ca": "16 Ga at 3.15 to 3.54 Å", "Ir": "8 Ga at 2.54 Å [cube]", "Ga1": "5 Ga (1 at 2.44 and 4 at 2.63 Å) and 4 Ca at 3.15 Å", "Ga2": "5 Ga (1 at 2.44 and 4 at 2.55 Å) and 4 Ca at 3.30 Å", "Ga3": "2 Ir at 2.54 Å, 7 Ga (2 at 2.63, 1 at 2.82 and 4 at 2.98 Å) and 2 Ca at 3.35 Å", "Ga4": "7 Ga (1 at 2.47, 2 at 2.55 and 4 at 2.98 Å) and 2 Ca at 3.54 Å"}, "lowest_mixture_of_other_formulas": [{"formula": "CaGa4", "space_group": "I4/mmm", "share_of_atoms": 0.607, "formation_energy_eV_per_atom": -0.422, "structure_is_from": "the Materials Project"}, {"formula": "Ir3Ga16", "space_group": "Ccce", "share_of_atoms": 0.31, "formation_energy_eV_per_atom": -0.278, "structure_is_by_analogy": true}, {"formula": "Ca2Ir3Ga9", "space_group": "Cmcm", "share_of_atoms": 0.083, "formation_energy_eV_per_atom": -0.627, "structure_is_by_analogy": true}], "energy_above_that_mixture_meV_per_atom": 17}, "notes_on_the_results": {"notes": ["DFT reaches this structure both by itself and after a learned potential has taken the relaxation's first steps. No distortion of lower symmetry was looked for, except any that an order of spins or orbitals brings, so the crystal may be unstable against one.", "The crystal's relaxation began in space group P4/nbm with 30 atoms in the primitive cell, and ended within 0.03 Å of the higher symmetry of space group P4/mmm.", "No moments survive from a start with parallel spins."]}, "run_times": {"relaxation_and_ground_state": ["The learned potential PET-MAD, first guess at the structure, which DFT may not use (30 atoms): 11 s on 4 vCPUs (Intel Xeon).", "r²SCAN single point, 7 runs: from 16 s (15 atoms, 144 k-points, light settings) to 37 s (30 atoms, 16 k-points, spin-polarised) on 4 vCPUs (Intel Xeon), summing to 3.3 min.", "r²SCAN single point (30 atoms, 72 k-points, spin-polarised, light settings): 20 s on 16 vCPUs (Intel Xeon).", "r²SCAN relaxation, 7 runs: from 17 s (30 atoms, 32 k-points, 5 steps) to 89 s (30 atoms, 100 k-points, 8 steps) on 16 vCPUs, summing to 4.2 min.", "r²SCAN single point with band energies (15 atoms, 196 k-points, bands at 102 k-points): 15 s on 16 vCPUs (Intel Xeon).", "r²SCAN single point with density of states (15 atoms, 98 k-points, 784-point k-mesh for the density of states): 26 s on 16 vCPUs (AMD EPYC).", "r²SCAN+SOC single point with density of states (15 atoms, 98 k-points, 784-point k-mesh for the density of states): 90 s on 16 vCPUs (Intel Xeon).", "Together these used 2.0 vCPU-hours."]}}